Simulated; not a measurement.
{"formula": "NiCrF6", "space_group": "R-3", "property": "effective masses", "method": {"name": "r²SCAN+U without spin–orbit coupling or phonons, as the bare bands' conductivity masses, averaged over each edge's carriers at 300 K", "program": "The DFT code and BoltzTraP2 26.3.1"}, "notes": ["A carrier's mass is the harmonic mean over directions.", "The distance to the next band is the least at one k-point, among the states within 0.1 eV of the edge.", "A density-of-states mass is that of one band with both spins which would hold as many carriers.", "The moments are held in their order, which a real crystal may have lost at 300 K. Another order, even of nearly the same energy, can halve or double a heavy mass.", "These masses can depend strongly on the U, and with the same U two codes differed by a quarter in one of our tests. Real carriers in such a crystal may hop as small polarons, which are left out.", "Coordinates of k are in the reciprocal axes of the conventional cell.", "The remaining notes are on the crystal's structure and ground state.", "In our tests on five chlorides and bromides, the gap in r²SCAN with a U was up to 1.5 eV too narrow. We have tested no fluoride, whose gap may be several eV too narrow.", "r²SCAN+U can choose the wrong magnetic order, or give one to a crystal that really has none."], "caution": "Some of these results are doubtful; see the notes after them.", "structure": {"cell": {"a": 4.943, "c": 13.256}, "sites": [["Ni", "3a", 0, 0, 0], ["Cr", "3b", 0, 0, 0.5], ["F", "18f", 0.0176, 0.3814, 0.2466]], "relaxed_in": "r²SCAN+U (U = 2.4 eV on Ni and 1 eV on Cr)", "starting_structure": "a calculated one from the Materials Project"}, "values": {"electron_mass_mₑ": 16, "electron_masses_by_direction_mₑ": {"in the ab plane": 16, "along c": 17}, "electron_density_of_states_mass_mₑ": 11, "effective_density_of_conduction_states_at_300_K_per_cm3": 8.9e+20, "conduction_bottom_at": "zone-boundary point k = (0, 0, 1.5)", "distance_to_the_next_conduction_band_of_its_spin_eV": 2.48, "distance_to_the_conduction_bottom_of_the_other_spin_eV": 1.62, "hole_mass_mₑ": 15, "hole_masses_by_direction_mₑ": {"in the ab plane": 17, "along c": 12}, "hole_density_of_states_mass_mₑ": 21, "effective_density_of_valence_states_at_300_K_per_cm3": 2.4e+21, "valence_top_at": "zone-boundary point k = (0, 0.5, 1)", "distance_to_the_next_valence_band_of_its_spin_eV": 0.0, "distance_to_the_valence_top_of_the_other_spin_eV": 0.67}, "ground_state": {"method": "r²SCAN+U", "program": "dft", "energy_above_hull_meV_per_atom": 0, "magnetic_order": "ferrimagnetic"}, "notes_on_the_results": {"notes": ["The gap of these bands, 1.06 eV, is well under HSE06's, 2.51, but HSE06 can overstate the gaps of such compounds, so either may be the nearer."], "on_the_method": {"known_error": "We have no test on magnets or on bands as narrow as its electrons' and holes', whose masses depend strongly on the functional and the U, and whose real carriers often hop as small polarons."}}, "run_times": {"this_property": ["r²SCAN+U single point with band energies, 4 runs (8 atoms, 432 k-points, spin-polarised): from 10 s (bands at 125 k-points) to 14 s (bands at 306 k-points) on 16 vCPUs (AMD EPYC), summing to 47 s.", "r²SCAN+U single point with band energies (8 atoms, 432 k-points, bands at 14 k-points, spin-polarised): 10 s on 4 vCPUs (AMD EPYC).", "BoltzTraP2, band interpolation and Boltzmann transport (8 atoms, 5 bands, 405 irreducible k-points): 15 s on 4 vCPUs (AMD EPYC).", "Together these used 14 vCPU-minutes."]}}